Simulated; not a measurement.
{"formula": "Cu6AuSn", "space_group": "P-6m2", "property": "relaxed structure and formation energy", "method": {"name": "r²SCAN", "program": "dft", "known_error": "On alloys and other crystals with few anions or none in our tests, it missed measured formation enthalpies by 0.05 eV per atom and volumes by 1.5% on average. Its competing phases and elements may have used any of our builds. Put on one zero, their energies agreed within 0.13 meV per atom in nine of ten, but about one magnetic run in fifty ended in another state."}, "notes": ["A learned potential took the relaxation's first steps, and DFT finished it. No distortion of lower symmetry was looked for, except any that an order of spins or orbitals brings, so the crystal may be unstable against one.", "The values with spin–orbit coupling rest on a further run, with no atom moved. All the others leave it out.", "The hull is built from a list of measured and predicted phases of these elements, in the same method. Most of those were relaxed by a learned potential and then loosely by DFT, which in a few left the potential's cell as it was.", "In our tests the cohesive energies of 22 transition metals missed by 0.4 eV per atom on average, and a compound carries its elements' errors in proportion.", "The states at the Fermi level are averaged over about 0.1 eV.", "A label such as Cu1 counts that element's sites, in the structure's order.", "The formation energy is relative to fcc Cu, fcc Au and grey Sn.", "Our list of phases has no other structure of this formula, so none was compared.", "r²SCAN puts grey tin, the reference for Sn, about 0.1 eV per atom too far below white tin, the metal (against the real difference in Mehl et al., arXiv:2010.07168). So a metal's formation energy can be about 0.1 eV too high for each Sn atom, as our fit to measured intermetallics also finds, with a wide scatter. That changes its energy above the hull only where elemental Sn is a competing phase."], "structure": {"cell": {"a": 5.363, "c": 4.328}, "sites": [["Cu", "3j", 0.5084, 0.4916, 0], ["Cu", "3k", 0.8265, 0.1735, 0.5], ["Au", "1a", 0, 0, 0], ["Sn", "1d", "1/3", "2/3", 0.5]], "relaxed_in": "r²SCAN", "before_relaxation": {"source": "a calculated one from the Alexandria database", "space_group": "Amm2", "cell": {"a": 4.388, "b": 5.502, "c": 9.277}, "sites": [["Cu", "2a", 0, 0, 0], ["Cu", "2b", 0.5, 0, 0.3161], ["Cu", "4d", 0, 0.2349, 0.2391], ["Cu", "4e", 0.5, 0.238, 0.0747], ["Au", "2a", 0, 0, 0.494], ["Sn", "2b", 0.5, 0, 0.8202]]}}, "values": {"formation_energy_eV_per_atom": -0.001, "energy_above_hull_meV_per_atom": 32, "cohesive_energy_eV_per_atom": 3.76, "band_gap_eV": 0.0, "states_at_fermi_level_per_eV_per_atom": 0.31, "unenhanced_sommerfeld_coefficient_mJ_per_K2_per_mol_of_atoms": 0.73, "density_g_per_cm3": 10.73, "volume_Å3_per_atom": 13.48, "magnetic_order": "none", "formation_energy_with_spin_orbit_eV_per_atom": -0.005, "band_gap_with_spin_orbit_eV": 0.0, "states_at_fermi_level_with_spin_orbit_per_eV_per_atom": 0.3, "dimensions_of_bonding": 3, "is_polar": false, "nearest_neighbours_Å": {"Cu–Cu": 2.55, "Cu–Au": 2.68, "Cu–Sn": 2.68}, "neighbours": {"Cu1": "8 Cu (2 at 2.55, 4 at 2.62 and 2 at 2.82 Å), 2 Au at 2.68 Å and 2 Sn at 2.71 Å [anticuboctahedron]", "Cu2": "8 Cu (2 at 2.57, 4 at 2.62 and 2 at 2.79 Å), 2 Sn at 2.68 Å and 2 Au at 2.70 Å [anticuboctahedron]", "Au": "12 Cu (6 at 2.68 and 6 at 2.70 Å) [anticuboctahedron]", "Sn": "12 Cu (6 at 2.68 and 6 at 2.71 Å) [anticuboctahedron]"}, "shortest_distances_of_other_pairs_Å": {"Au–Sn": 3.78}, "lowest_mixture_of_other_formulas": [{"formula": "Cu", "share_of_atoms": 0.75}, {"formula": "AuSn", "space_group": "P6_3/mmc", "share_of_atoms": 0.25, "formation_energy_eV_per_atom": -0.13, "structure_is_from": "the Materials Project"}], "energy_above_that_mixture_meV_per_atom": 32}, "notes_on_the_results": {"notes": ["The crystal's relaxation began in space group Amm2 with 8 atoms in the primitive cell, and ended within 0.03 Å of the higher symmetry of space group P-6m2.", "No lower state came from starting with parallel spins."]}, "run_times": {"relaxation_and_ground_state": ["The learned potential PET-MAD, first guess at the structure, which DFT may not use (8 atoms): 21 s on 4 vCPUs (AMD EPYC).", "r²SCAN single point, 4 runs (8 atoms): from 14 s (300 k-points, light settings) to 23 s (300 k-points, spin-polarised, light settings) on 4 vCPUs (AMD EPYC), summing to 76 s.", "r²SCAN relaxation, 2 runs (8 atoms): 14 s (360 k-points, 6 steps) and 24 s (864 k-points, 7 steps) on 16 vCPUs (AMD EPYC).", "r²SCAN single point with band energies (8 atoms, 420 k-points, bands at 317 k-points): 19 s on 16 vCPUs (AMD EPYC).", "r²SCAN single point with density of states (8 atoms, 216 k-points, 1,728-point k-mesh for the density of states): 15 s on 16 vCPUs (AMD EPYC).", "r²SCAN+SOC single point with density of states (8 atoms, 216 k-points, 1,728-point k-mesh for the density of states): 47 s on 16 vCPUs (AMD EPYC).", "Together these used 38 vCPU-minutes."]}}